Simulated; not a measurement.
{"material": "Hf0.5Zr0.5O2 with Cr on 6.25% of the cation sites and compensating vacancies on 1.56% of the O sites, stress-free", "wanted": "its permittivity, stiffness and piezoelectric constants", "series": ["Hf0.5Zr0.5O2 with 2 X on cation sites and 1 anion vacancy, in a cell of 32 formula units, stress-free: the element X changes", "Fluorite oxides with 2 Cr on cation sites and 1 anion vacancy, in a cell of 32 formula units, stress-free: the host changes", "Hf0.5Zr0.5O2 with 2n Cr on cation sites and n anion vacancies, in a cell of 32 formula units, stress-free: the number n changes"], "method": "Plane-wave PAW DFT in our DFT code, at 0 K, in a neutral periodic cell of 32 formula units, Hf15Zr15Cr2O63, with a smooth cutoff centred at 570 eV (510 in HSE06). Structures were searched with the learned potential PET-MAD, and relaxed on the forces of r²SCAN+rVV10. The cations are in one fixed quasi-random arrangement. Vacancies and guest anions are on the lowest sites that a search of each stress-free phase found. The search for the tetragonal phase leans against forms in which Hf and Zr lose their eighth bond, so such a form can lie lower. The cell's edges are relaxed and its angles held, but for the monoclinic one. The moments of Cr start high and parallel, and there is no Hubbard U. Values in r²SCAN, PBEsol, LDA and HSE06 are each relaxed again in that functional, on its own lattice. Gaps are between the last filled and the first empty level on four k-points that include Γ, after a search for lower electronic states. Optical permittivities and Born charges are by perturbation theory, on k-points that our DFT code refines. The ions' harmonic response, the stiffness and the Berry phases are by finite differences on the k-point (¼, ¼, ¼), and in HSE06 on those four points.", "definitions": "Permittivities are relative and at fixed strain, stiffnesses are at fixed field, and piezoelectric constants are the proper ones. All are those of one domain, with no part from moving walls, hopping defects or a change of phase. Axes 1, 2 and 3 are x, y and z, which lie along or near each cell's a, b and c. In the polar phase a is the long axis, and c points along the polarisation as counted from the fluorite structure. The tetragonal phase has a cell like the fluorite's, and its fourfold axis is that of its largest shift, which is usually a. d33f is along c, with the plane across it clamped. A mean is a third of the trace. The effective polar frequency is that at which one vibration with all the Born charges' strength would give the ions' part of the permittivity. The shifts are means along axis 3, for a field or a strain along it, and linearity is tested only there. Coordinations are Hoppe's effective ones.", "known_errors": ["Mean errors of r²SCAN+rVV10 against measurements at room temperature, with marks that were set beforehand: monoclinic and polar fluorites' static permittivity, 17% on 4 values (mark 25%); bulk yttria-stabilised zirconia's static permittivity, 21% on 4 values (mark 20%) and 44% on 1 change with doping, which misses; doped tetragonal and cubic films' static permittivity, 41% on 6 values (mark 25%), which misses; yttria-stabilised zirconia's optical permittivity, 9% on 1 value (mark 10%).", "For HfO2 and its alloys alone, the sizes were off by these amounts: static permittivity −31 to +145% (8 values).", "For ZrO2 and its alloys alone, the sizes were off by these amounts: static permittivity −11 to +27% (6 values); optical permittivity +9% (1 value).", "Laboratories differ by up to about half on these permittivities. Stiffnesses, piezoelectric constants, strained films and uncompensated vacancies weren't checked against measurements.", "Against denser k-meshes, in one or two doped cells, the semilocal permittivities, stiffnesses and e33 moved by 0.2% at most, and the shears' e by under 2%, but the one k-point splits tetragonal HfO2's two equal principal values by up to 6%.", "In 16 polar cells VASP, along our DFT code's patterns of shifts, differed on average by 2.9% in the ions' part of ε33, 3.7% in e33 and 0.6% in C33.", "In 3 doped hafnias, the standard deviation between two or three quasi-random arrangements was 0 to 2% in the monoclinic phase's mean static permittivity, 1 to 5% in the polar one's, 18 to 39% in the tetragonal one's and 7 to 43% in e33.", "In 5 doped zirconias, the standard deviation between two or three quasi-random arrangements was 0 to 1% in the monoclinic phase's mean static permittivity, 1 to 10% in the polar one's, 2 to 7% in the tetragonal one's and 3 to 32% in e33."], "doubts": ["Some of these results are doubtful; see the notes after them."], "phases": {"polar orthorhombic (Pca2₁)": {"mean_static_permittivity": {"r²SCAN+rVV10": 22.4, "r²SCAN": 23.1, "PBEsol": 23.8, "LDA": 22.6, "HSE06": 22.2}, "static_permittivity_11_22_33": {"r²SCAN+rVV10": [19.6, 23.7, 23.7], "r²SCAN": [20.0, 24.6, 24.6], "PBEsol": [20.9, 25.7, 24.7], "LDA": [19.9, 24.3, 23.5], "HSE06": [19.2, 23.5, 23.9]}, "mean_optical_permittivity": {"r²SCAN+rVV10": 4.93, "r²SCAN": 4.91, "PBEsol": 5.42, "LDA": 5.45, "HSE06": 4.56}, "e33_C_per_m2": {"r²SCAN+rVV10": -1.6, "r²SCAN": -1.49, "PBEsol": -1.5, "LDA": -1.65, "HSE06": -1.47}, "e31_C_per_m2": {"r²SCAN+rVV10": -1.34, "r²SCAN": -1.59, "PBEsol": -1.24, "LDA": -0.92, "HSE06": -1.66}, "e32_C_per_m2": {"r²SCAN+rVV10": -1.4, "r²SCAN": -1.4, "PBEsol": -1.33, "LDA": -1.29, "HSE06": -1.36}, "e15_C_per_m2": {"r²SCAN+rVV10": -0.21, "r²SCAN": -0.27, "PBEsol": -0.19, "LDA": -0.08, "HSE06": -0.29}, "e24_C_per_m2": {"r²SCAN+rVV10": 0.6, "r²SCAN": 0.59, "PBEsol": 0.64, "LDA": 0.69, "HSE06": 0.5}, "d33_pm_per_V": {"r²SCAN+rVV10": -3.1, "r²SCAN": -2.6, "PBEsol": -3.0, "LDA": -3.6, "HSE06": -2.5}, "d31_pm_per_V": {"r²SCAN+rVV10": -2.1, "r²SCAN": -3.4, "PBEsol": -2.0, "LDA": -0.4, "HSE06": -3.9}, "d32_pm_per_V": {"r²SCAN+rVV10": -1.8, "r²SCAN": -1.6, "PBEsol": -1.8, "LDA": -1.9, "HSE06": -1.4}, "d15_pm_per_V": {"r²SCAN+rVV10": -2.8, "r²SCAN": -3.9, "PBEsol": -2.8, "LDA": -1.1, "HSE06": -4.5}, "d24_pm_per_V": {"r²SCAN+rVV10": 6.6, "r²SCAN": 6.6, "PBEsol": 7.6, "LDA": 7.9, "HSE06": 5.3}, "d33f_pm_per_V": {"r²SCAN+rVV10": -4.33, "r²SCAN": -4.04, "PBEsol": -4.24, "LDA": -4.46, "HSE06": -3.9}, "C11_C22_C33_GPa": {"r²SCAN+rVV10": [358, 389, 370], "r²SCAN": [333, 386, 370], "PBEsol": [343, 372, 354], "LDA": [381, 392, 370], "HSE06": [325, 396, 378]}, "C23_C13_C12_GPa": {"r²SCAN+rVV10": [128, 108, 145], "r²SCAN": [126, 97, 133], "PBEsol": [125, 107, 141], "LDA": [135, 128, 161], "HSE06": [127, 90, 130]}, "C44_C55_C66_GPa": {"r²SCAN+rVV10": [88, 80, 123], "r²SCAN": [86, 73, 119], "PBEsol": [81, 73, 117], "LDA": [86, 82, 126], "HSE06": [88, 70, 119]}, "Hill_bulk_and_shear_moduli_GPa": {"r²SCAN+rVV10": [208, 105], "r²SCAN": [199, 102], "PBEsol": [201, 98], "LDA": [221, 105], "HSE06": [197, 102]}, "gap_eV": {"r²SCAN+rVV10": 2.67, "r²SCAN": 2.62, "PBEsol": 1.56, "LDA": 1.44, "HSE06": 4.41}, "lattice_constants_A": {"r²SCAN+rVV10": [5.242, 5.03, 5.048], "r²SCAN": [5.259, 5.042, 5.064], "PBEsol": [5.233, 5.025, 5.041], "LDA": [5.185, 4.986, 4.998], "HSE06": [5.251, 5.036, 5.059]}, "what_explains_them_in_r²SCAN+rVV10": {"volume_per_cation_site_A3": 33.28, "density_g_per_cm3": 8.042, "by_element": {"Cr": {"coordination": 5.4, "bond_A": 2.003, "bader_charge_e": 1.87, "mean_born_charge_e": 3.42, "shift_against_O_pm_per_MV_per_cm": 0.43, "shift_against_O_pm_per_percent_of_strain": -1.46}, "Hf": {"coordination": 6.6, "bond_A": 2.125, "bader_charge_e": 2.72, "mean_born_charge_e": 5.22, "shift_against_O_pm_per_MV_per_cm": 0.76, "shift_against_O_pm_per_percent_of_strain": -1.04}, "Zr": {"coordination": 6.6, "bond_A": 2.139, "bader_charge_e": 2.69, "mean_born_charge_e": 5.33, "shift_against_O_pm_per_MV_per_cm": 0.82, "shift_against_O_pm_per_percent_of_strain": -1.23}, "O": {"coordination": 3.4, "bond_A": 2.124, "bader_charge_e": -1.35, "mean_born_charge_e": -2.62}}, "largest_shear_stress_that_the_held_shape_leaves_GPa": 0.8, "anions'_mean_polar_shift_A": 0.263, "moment_muB": 6.0, "vacancies'_and_guest_anions'_sites": [{"what": "anion vacancy", "bonded_sites": ["Cr", "Hf", "Zr", "Zr"], "nearest_dopant_A": 2.1}], "effective_polar_frequency_per_cm": 312, "ions'_part_of_the_permittivity_33": {"linear": 18.8, "between fields of ±1 MV/cm": 18.8}, "with_the_ions_clamped": {"e33_C_per_m2": 0.62, "C33_GPa": 434}, "ions'_part_of_e33_C_per_m2": {"linear": -2.22, "between strains of ±0.5%": -2.22}}}, "tetragonal (P4₂/nmc)": {"mean_static_permittivity": {"r²SCAN+rVV10": 35.6, "r²SCAN": 36.2, "PBEsol": 35.5, "LDA": 35.2, "HSE06": 33.5}, "static_permittivity's_principal_values": {"r²SCAN+rVV10": [19.6, 38.7, 48.4], "r²SCAN": [19.6, 38.9, 50.0], "PBEsol": [21.0, 39.0, 46.5], "LDA": [20.8, 41.4, 43.2], "HSE06": [19.4, 36.7, 44.4]}, "mean_optical_permittivity": {"r²SCAN+rVV10": 4.91, "r²SCAN": 4.87, "PBEsol": 5.38, "LDA": 5.43, "HSE06": 4.54}, "Hill_bulk_and_shear_moduli_GPa": {"r²SCAN+rVV10": [176, 54]}, "gap_eV": {"r²SCAN+rVV10": 2.1, "r²SCAN": 2.15, "PBEsol": 1.08, "LDA": 0.83, "HSE06": 4.07}, "lattice_constants_A": {"r²SCAN+rVV10": [5.192, 5.08, 5.063], "r²SCAN": [5.218, 5.094, 5.075], "PBEsol": [5.178, 5.078, 5.057], "LDA": [5.117, 5.033, 5.017], "HSE06": [5.206, 5.088, 5.068]}, "share_of_Hf_and_Zr_with_eight_bonds_of_those_that_vacancies_allow": {"r²SCAN+rVV10": 0.61, "r²SCAN": 0.53, "PBEsol": 0.57, "LDA": 0.61, "HSE06": 0.5}, "what_explains_them_in_r²SCAN+rVV10": {"volume_per_cation_site_A3": 33.38, "density_g_per_cm3": 8.017, "by_element": {"Cr": {"coordination": 5.4, "bond_A": 1.982, "bader_charge_e": 1.87, "mean_born_charge_e": 3.35, "shift_against_O_pm_per_MV_per_cm": 0.41}, "Hf": {"coordination": 6.5, "bond_A": 2.124, "bader_charge_e": 2.73, "mean_born_charge_e": 5.21, "shift_against_O_pm_per_MV_per_cm": 1.85}, "Zr": {"coordination": 6.7, "bond_A": 2.149, "bader_charge_e": 2.7, "mean_born_charge_e": 5.36, "shift_against_O_pm_per_MV_per_cm": 1.73}, "O": {"coordination": 3.3, "bond_A": 2.126, "bader_charge_e": -1.35, "mean_born_charge_e": -2.63}}, "largest_shear_stress_that_the_held_shape_leaves_GPa": 1.0, "anions'_mean_tetragonal_shift_along_a_b_c_A": [0.28, 0.01, 0.02], "moment_muB": 6.0, "vacancies'_and_guest_anions'_sites": [{"what": "anion vacancy", "bonded_sites": ["Cr", "Hf", "Zr", "Zr"], "nearest_dopant_A": 2.1}], "effective_polar_frequency_per_cm": 234, "ions'_part_of_the_permittivity_33": {"linear": 41.0, "between fields of ±1 MV/cm": 42.1}}}, "monoclinic (P2₁/c)": {"mean_static_permittivity": {"r²SCAN+rVV10": 18.2, "r²SCAN": 18.5, "PBEsol": 19.5, "LDA": 18.3, "HSE06": 17.8}, "static_permittivity's_principal_values": {"r²SCAN+rVV10": [15.3, 18.8, 20.4], "r²SCAN": [15.6, 19.1, 20.9], "PBEsol": [16.2, 19.8, 22.4], "LDA": [15.4, 18.9, 20.6], "HSE06": [15.2, 18.3, 19.9]}, "mean_optical_permittivity": {"r²SCAN+rVV10": 4.75, "r²SCAN": 4.72, "PBEsol": 5.19, "LDA": 5.23, "HSE06": 4.39}, "Hill_bulk_and_shear_moduli_GPa": {"r²SCAN+rVV10": [196, 93]}, "gap_eV": {"r²SCAN+rVV10": 2.22, "r²SCAN": 2.25, "PBEsol": 1.17, "LDA": 1.0, "HSE06": 4.08}, "lattice_constants_A": {"r²SCAN+rVV10": [5.293, 5.11, 5.17], "r²SCAN": [5.319, 5.129, 5.171], "PBEsol": [5.291, 5.107, 5.161], "LDA": [5.238, 5.062, 5.127], "HSE06": [5.315, 5.131, 5.157]}, "what_explains_them_in_r²SCAN+rVV10": {"angles_deg": [90.0, 90.0, 99.3], "volume_per_cation_site_A3": 34.5, "density_g_per_cm3": 7.757, "by_element": {"Cr": {"coordination": 5.3, "bond_A": 1.998, "bader_charge_e": 1.87, "mean_born_charge_e": 3.38, "shift_against_O_pm_per_MV_per_cm": 0.57}, "Hf": {"coordination": 6.7, "bond_A": 2.124, "bader_charge_e": 2.72, "mean_born_charge_e": 5.16, "shift_against_O_pm_per_MV_per_cm": 0.53}, "Zr": {"coordination": 6.6, "bond_A": 2.132, "bader_charge_e": 2.68, "mean_born_charge_e": 5.24, "shift_against_O_pm_per_MV_per_cm": 0.52}, "O": {"coordination": 3.4, "bond_A": 2.122, "bader_charge_e": -1.34, "mean_born_charge_e": -2.58}}, "largest_shear_stress_that_the_held_shape_leaves_GPa": 1.1, "moment_muB": 6.0, "vacancies'_and_guest_anions'_sites": [{"what": "anion vacancy", "bonded_sites": ["Cr", "Hf", "Zr"], "nearest_dopant_A": 2.0}], "effective_polar_frequency_per_cm": 349, "ions'_part_of_the_permittivity_33": {"linear": 14.1, "between fields of ±1 MV/cm": 14.1}}}}, "changes": {"from": "Hf0.5Zr0.5O2, stress-free", "the polar phase's mean static permittivity": {"r²SCAN+rVV10": -0.5, "r²SCAN": -0.5, "PBEsol": -0.4, "LDA": -0.1, "HSE06": -0.5, "methods_agree_on_the_sign": "too close to tell"}, "the polar phase's e33, in C/m²": {"r²SCAN+rVV10": -0.08, "r²SCAN": -0.12, "PBEsol": -0.06, "LDA": -0.04, "HSE06": -0.12, "methods_agree_on_the_sign": "yes"}, "the polar phase's d33 with its plane clamped, in pm/V": {"r²SCAN+rVV10": -0.45, "r²SCAN": -0.56, "PBEsol": -0.42, "LDA": -0.3, "HSE06": -0.58, "methods_agree_on_the_sign": "yes"}, "the tetragonal phase's mean static permittivity": {"r²SCAN+rVV10": -24.6, "r²SCAN": -41.1, "PBEsol": -27.9, "LDA": -11.0, "HSE06": -29.4, "methods_agree_on_the_sign": "yes"}, "the monoclinic phase's mean static permittivity": {"r²SCAN+rVV10": -0.3, "r²SCAN": -0.3, "PBEsol": 0.1, "LDA": -0.2, "HSE06": -0.3, "methods_agree_on_the_sign": "too close to tell"}}, "r²SCAN+rVV10_structure_of_the_polar_phase": {"cell_A": [[10.485, 0.0, 0.0], [0.0, 10.061, 0.0], [0.0, 0.0, 10.096]], "fractional_positions": {"Cr": "0.9872 0.0059 0.9815; 0.7830 0.4987 0.7288", "Hf": "0.9827 0.9948 0.5007; 0.0272 0.7519 0.2570; 0.9868 0.4922 0.5009; 0.0132 0.2616 0.7528; 0.7337 0.7602 0.4943; 0.7341 0.2643 0.5123; 0.5134 0.7522 0.7441; 0.5185 0.7546 0.2486; 0.4788 0.4854 0.0008; 0.4847 0.4924 0.5044; 0.5142 0.2613 0.7535; 0.2653 0.9898 0.2503; 0.2306 0.7632 0.0033; 0.2350 0.7629 0.5062; 0.2310 0.2541 0.0001", "Zr": "0.0154 0.7629 0.7564; 0.9802 0.4899 0.9992; 0.0154 0.2544 0.2484; 0.7654 0.9889 0.7546; 0.7579 0.0048 0.2465; 0.7269 0.7353 0.9794; 0.7662 0.4885 0.2575; 0.7358 0.2576 0.9996; 0.4882 0.9876 0.9999; 0.4853 0.9926 0.5014; 0.5161 0.2594 0.2567; 0.2653 0.9928 0.7558; 0.2626 0.4932 0.7520; 0.2660 0.4887 0.2504; 0.2342 0.2574 0.5024", "O": "0.8717 0.8588 0.8952; 0.8829 0.8541 0.6216; 0.8657 0.8516 0.3498; 0.9258 0.5941 0.8205; 0.8159 0.5909 0.5630; 0.9367 0.5867 0.3229; 0.8203 0.5975 0.0826; 0.8631 0.3563 0.8751; 0.8844 0.3619 0.6284; 0.8671 0.3520 0.3800; 0.8816 0.3551 0.1262; 0.9340 0.0896 0.8197; 0.8171 0.0921 0.5751; 0.9316 0.0893 0.3240; 0.8296 0.0772 0.0706; 0.6129 0.8843 0.8690; 0.6350 0.8942 0.6221; 0.6144 0.8946 0.3711; 0.6510 0.8768 0.1207; 0.6803 0.6464 0.8070; 0.5655 0.6649 0.5621; 0.6816 0.6571 0.3216; 0.5622 0.6527 0.0680; 0.6025 0.3747 0.8918; 0.6373 0.4000 0.6382; 0.6173 0.3941 0.3847; 0.6337 0.3911 0.1322; 0.6807 0.1520 0.8246; 0.5664 0.1635 0.5740; 0.6828 0.1620 0.3332; 0.5803 0.1424 0.0894; 0.3654 0.8514 0.8760; 0.3827 0.8561 0.6262; 0.3655 0.8531 0.3751; 0.3855 0.8549 0.1262; 0.4326 0.5868 0.8203; 0.3184 0.5929 0.5721; 0.4345 0.5873 0.3193; 0.3109 0.5902 0.0703; 0.3586 0.3559 0.8752; 0.3842 0.3570 0.6270; 0.3673 0.3559 0.3779; 0.3826 0.3502 0.1258; 0.4338 0.0911 0.8265; 0.3164 0.0896 0.5719; 0.4313 0.0896 0.3222; 0.3178 0.0868 0.0697; 0.1176 0.9025 0.8814; 0.1323 0.8963 0.6294; 0.1175 0.8942 0.3814; 0.1245 0.8936 0.1318; 0.1800 0.6634 0.8255; 0.0688 0.6598 0.5740; 0.1839 0.6595 0.3258; 0.0609 0.6640 0.0733; 0.1123 0.3963 0.8744; 0.1326 0.3938 0.6250; 0.1166 0.3935 0.3745; 0.1327 0.3923 0.1236; 0.1833 0.1649 0.8163; 0.0637 0.1604 0.5706; 0.1832 0.1580 0.3191; 0.0662 0.1587 0.0624"}}, "notes_on_the_results": {"doubts": ["In every method the tetragonal cell has distorted with the cell's own period, and only 50 to 61% of the Hf and Zr that could have eight bonds keep them. That can halve its permittivity."]}, "run_times": ["one phase's search with PET-MAD, and its r²SCAN+rVV10 relaxations in our DFT code, 6 runs (95 atoms): 1,446 to 3,656 s each on 8 vCPUs (AMD EPYC).", "r²SCAN+rVV10 relaxations and responses to fields and strains, for 3 phases, in our DFT code (95 atoms): 9,034 s on 16 vCPUs (AMD EPYC).", "the phases relaxed again in r²SCAN, in our DFT code, with steps from PET-MAD (95 atoms): 515 s on 8 vCPUs (AMD EPYC).", "r²SCAN relaxations and responses to fields and strains, for 3 phases, in our DFT code (95 atoms): 5,791 s on 16 vCPUs (AMD EPYC).", "the phases relaxed again in PBEsol, in our DFT code, with steps from PET-MAD (95 atoms): 284 s on 8 vCPUs (AMD EPYC).", "PBEsol relaxations and responses to fields and strains, for 3 phases, in our DFT code (95 atoms): 3,087 s on 16 vCPUs (AMD EPYC).", "the phases relaxed again in LDA, in our DFT code, with steps from PET-MAD (95 atoms): 412 s on 8 vCPUs (AMD EPYC).", "LDA relaxations and responses to fields and strains, for 3 phases, in our DFT code (95 atoms): 2,487 s on 16 vCPUs (AMD EPYC).", "HSE06 relaxations and responses to fields and strains, for 3 phases, in our DFT code (95 atoms): 1,060 s on one H200."]}